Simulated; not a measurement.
{"formula": "In2Bi", "space_group": "P6_3/mmc", "property": "surface energy and work function", "of": {"face": "(0 0 0 1)", "terminations": ["InBi, with In at 1.62 Å beneath it as cut", "In, with InBi at 1.62 Å beneath it as cut"]}, "method": {"name": "r²SCAN+rVV10 on a slab", "program": "dft", "known_error": "In our r²SCAN tests, work functions were 0.2 eV too low on average and up to 0.7 (37 faces of 16 crystals), and five elements' mean surface energies within 21% of measurement; compounds' are untested."}, "notes": ["The surface stress is rough: in our test on one face of a metal, it went from 0.8 to 1.9 N/m with the mesh and the thickness.", "The cut breaks 19.1 In–Bi (3.25 to 3.56 Å) and 15.3 In–In (3.25 to 3.56 Å) bonds per nm², for the two new faces together.", "The slab's two sides differ, so its energy and stress are their means, and any pair of numbers is in the order of the terminations.", "The slab is bare and stoichiometric. A learned potential (PET-OMat) chose its cut and starting positions, from which r²SCAN+rVV10 relaxed it, with its middle held. A reconstruction may have been missed, and no other thickness was tried.", "The values leave out spin–orbit coupling."], "caution": "The crystal's structure or ground state is in some doubt; see the notes after the results.", "structure": {"cell": {"a": 5.494, "c": 6.492}, "sites": [["In", "2a", 0, 0, 0], ["In", "2c", "1/3", "2/3", 0.25], ["Bi", "2d", "1/3", "2/3", 0.75]], "relaxed_in": "r²SCAN+rVV10", "starting_structure": "a calculated one from the Materials Project", "slab": {"atoms": 12, "thickness_A": 13.0, "surface_cell": {"a": 5.49, "b": 5.49, "gamma": 120.0}}}, "values": {"mean_surface_energy_J_per_m2": 0.51, "work_function_eV": [4.25, 3.98], "mean_tensile_surface_stress_averaged_over_directions_N_per_m": 0.5, "outer_atoms_move_out_from_slab_middle_A": [{"In": -0.15, "Bi": -0.09}, {"In": -0.12}]}, "ground_state": {"method": "r²SCAN+rVV10", "program": "dft", "energy_above_hull_meV_per_atom": 48, "magnetic_order": "none"}, "notes_on_the_results": {"notes": ["Another cut of this face gives 0.5 J/m².", "The remaining notes are on the crystal's structure and ground state.", "Only estimates put some other structures of this formula higher, so one may still be lower. They rest on stored DFT results in the DFT code's r²SCAN, shifted by a fit to the scale of the DFT code's r²SCAN+rVV10. Only the shift depends on structures that a learned potential relaxed."]}, "run_times": {"this_property": ["The learned potential PET-OMat, first guess at the structure, which DFT may not use (6 atoms): 8 s on 4 vCPUs (AMD EPYC).", "The learned potential PET-OMat, screening and relaxations of candidate slabs, 3 runs (at most 112 atoms): from 36 s (1 face) to 2.5 min (13 faces) on 16 vCPUs, summing to 3.8 min.", "r²SCAN+rVV10 relaxation in a fixed cell, 2 runs (cell with vacuum): 2.4 min (30 atoms, 24 k-points, 5 steps) and 3.9 min (18 atoms, 42 k-points, 6 steps) on 4 vCPUs (Intel Xeon).", "r²SCAN+rVV10 relaxation in a fixed cell (36 atoms, 24 k-points, cell with vacuum, 9 steps): 1.7 min on 16 vCPUs (AMD EPYC).", "r²SCAN+rVV10 single point, 2 runs (cell with vacuum): 43 s (30 atoms, 54 k-points) and 46 s (36 atoms, 45 k-points) on 16 vCPUs (AMD EPYC).", "r²SCAN+rVV10 single point, 5 runs: from 18 s (6 atoms, 1,296 k-points) to 90 s (12 atoms, 630 k-points) on 4 vCPUs, summing to 4.1 min.", "r²SCAN+rVV10 relaxation in a fixed cell, 2 runs (cell with vacuum): 12 s (12 atoms, 49 k-points, 4 steps) and 46 s (24 atoms, 28 k-points, 5 steps) on 16 vCPUs (AMD EPYC).", "r²SCAN+rVV10 single point, 2 runs (cell with vacuum): 12 s (12 atoms, 100 k-points) and 47 s (24 atoms, 60 k-points) on 16 vCPUs (AMD EPYC).", "r²SCAN+rVV10 single point (6 atoms, 10×10×10 k-mesh): 16 s on 4 vCPUs (AMD EPYC).", "Together these used 3.1 vCPU-hours.", "These runs were for 5 cuts of its faces together."]}}